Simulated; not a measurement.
{"formula": "Ti6C3P", "space_group": "P2_1/m", "property": "relaxed structure and formation energy", "method": {"name": "r²SCAN", "program": "dft", "known_error": "On alloys and other crystals with few anions or none in our tests, it missed measured formation enthalpies by 0.05 eV per atom and volumes by 1.5% on average. Its competing phases and elements may have used any of our builds. Put on one zero, their energies agreed within 0.13 meV per atom in nine of ten, but about one magnetic run in fifty ended in another state."}, "notes": ["A learned potential took the relaxation's first steps, and DFT finished it. No distortion of lower symmetry was looked for, except any that an order of spins or orbitals brings, so the crystal may be unstable against one.", "The hull is built from a list of measured and predicted phases of these elements, in the same method. Most of those were relaxed by a learned potential and then loosely by DFT, which in a few left the potential's cell as it was.", "In our tests the cohesive energies of 22 transition metals missed by 0.4 eV per atom on average, and a compound carries its elements' errors in proportion.", "The states at the Fermi level are averaged over about 0.1 eV.", "A label such as Ti1 counts that element's sites, in the structure's order.", "The formation energy is relative to ω-Ti (lower in r²SCAN than its usual form), graphite and black P (measured enthalpies usually start from red P or else from white P, which lies higher).", "Our list of phases has no other structure of this formula, so none was compared."], "caution": "Some of these results are doubtful; see the notes after them.", "structure": {"cell": {"a": 9.082, "b": 3.185, "c": 9.249, "beta": 111.62}, "sites": [["Ti", "2e", 0.0388, 0.25, 0.3911], ["Ti", "2e", 0.1145, 0.25, 0.9501], ["Ti", "2e", 0.3773, 0.25, 0.5342], ["Ti", "2e", 0.5738, 0.25, 0.9196], ["Ti", "2e", 0.713, 0.25, 0.2492], ["Ti", "2e", 0.7864, 0.25, 0.7415], ["C", "2e", 0.0444, 0.25, 0.1599], ["C", "2e", 0.3369, 0.25, 0.9131], ["C", "2e", 0.8082, 0.25, 0.511], ["P", "2e", 0.4361, 0.25, 0.2875]], "relaxed_in": "r²SCAN", "before_relaxation": {"source": "a calculated one from the Alexandria database", "space_group": "P2_1/m", "cell": {"a": 9.11, "b": 3.195, "c": 9.259, "beta": 111.62}, "sites": [["Ti", "2e", 0.0406, 0.25, 0.393], ["Ti", "2e", 0.1144, 0.25, 0.9497], ["Ti", "2e", 0.3781, 0.25, 0.5348], ["Ti", "2e", 0.5739, 0.25, 0.92], ["Ti", "2e", 0.7125, 0.25, 0.2491], ["Ti", "2e", 0.7865, 0.25, 0.7412], ["C", "2e", 0.0438, 0.25, 0.1605], ["C", "2e", 0.3367, 0.25, 0.9128], ["C", "2e", 0.8057, 0.25, 0.5091], ["P", "2e", 0.4352, 0.25, 0.2866]]}}, "values": {"formation_energy_eV_per_atom": -0.924, "energy_above_hull_meV_per_atom": 103, "cohesive_energy_eV_per_atom": 6.36, "band_gap_eV": 0.0, "states_at_fermi_level_per_eV_per_atom": 0.41, "unenhanced_sommerfeld_coefficient_mJ_per_K2_per_mol_of_atoms": 0.97, "density_g_per_cm3": 4.73, "volume_Å3_per_atom": 12.44, "magnetic_order": "antiferromagnetic", "kind_of_order_is_decided_in_this_method": true, "net_moment_μB_per_formula_unit": 0.0, "dimensions_of_bonding": 3, "is_polar": false, "nearest_neighbours_Å": {"Ti–C": 2.09, "Ti–P": 2.46}, "neighbours": {"Ti1": "4 C (2 at 2.09, 1 at 2.16 and 1 at 2.71 Å) and 10 Ti at 2.76 to 3.35 Å", "Ti2": "4 C (2 at 2.14, 1 at 2.17 and 1 at 2.25 Å) and 13 Ti at 2.89 to 3.35 Å", "Ti3": "2 C at 2.24 Å, 3 P (2 at 2.46 and 1 at 2.53 Å) and 11 Ti at 2.87 to 3.50 Å", "Ti4": "3 C (1 at 2.13 and 2 at 2.16 Å), 2 P at 2.47 Å and 11 Ti at 2.83 to 3.35 Å", "Ti5": "3 C (2 at 2.12 and 1 at 2.25 Å), 1 P at 2.67 Å and 10 Ti at 2.76 to 3.24 Å", "Ti6": "3 C (2 at 2.17 and 1 at 2.21 Å), 2 P at 2.51 Å and 11 Ti at 2.83 to 3.50 Å", "C1": "6 Ti at 2.14 to 2.25 Å", "C2": "6 Ti at 2.12 to 2.17 Å", "C3": "7 Ti (6 at 2.09 to 2.25 and 1 at 2.71 Å)", "P": "8 Ti at 2.46 to 2.67 Å"}, "lowest_mixture_of_other_formulas": [{"formula": "Ti3C2", "space_group": "Fddd", "share_of_atoms": 0.5, "formation_energy_eV_per_atom": -0.903, "structure_is_from": "Alexandria"}, {"formula": "Ti3CP", "space_group": "Cmcm", "share_of_atoms": 0.5, "formation_energy_eV_per_atom": -1.151, "structure_is_from": "Alexandria"}], "energy_above_that_mixture_meV_per_atom": 103}, "notes_on_the_results": {"notes": ["Through its 2 to 4 C and 0 to 3 P, each Ti shares edges with 3 to 11 Ti, and corners with 11 to 14 Ti (Ti–C/P–Ti 67 to 176°).", "Only some starts reach its moments, and DFT often gives such a metal moments that the real one lacks, so this one's may not be real."]}, "run_times": {"relaxation_and_ground_state": ["The learned potential PET-MAD, first guess at the structure, which DFT may not use (20 atoms): 13 s on 4 vCPUs (AMD EPYC).", "r²SCAN single point (20 atoms, 48 k-points, spin-polarised): 40 s on 4 vCPUs (Intel Xeon).", "r²SCAN single point, 16 runs: from 5 s (20 atoms, 140 k-points, light settings) to 94 s (40 atoms, 72 k-points, spin-polarised, light settings) on 16 vCPUs, summing to 7.8 min.", "r²SCAN relaxation, 4 runs: from 27 s (20 atoms, 144 k-points, 6 steps) to 2.7 min (40 atoms, 216 k-points, spin-polarised, 3 steps) on 16 vCPUs (Intel Xeon), summing to 7.6 min.", "r²SCAN single point with band energies (40 atoms, 216 k-points, bands at 280 k-points, spin-polarised): 2.2 min on 16 vCPUs (AMD EPYC).", "Together these used 4.8 vCPU-hours."]}}